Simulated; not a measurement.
{"formula": "MnPd3In2", "space_group": "Cmmm", "property": "magnetic ground state among collinear orders", "method": {"name": "r²SCAN", "program": "dft", "known_error": "On metals of V to Ni other than oxides and halides in our tests, it told rightly whether a magnet has a net moment or is an antiferromagnet in 82 of 96, made strong magnets' net moments 14% too large on average, and gave moments to 13 of 22 that have no magnetic order. Its competing phases and elements may have used any of our builds. Put on one zero, their energies agreed within 0.13 meV per atom in nine of ten, but about one magnetic run in fifty ended in another state."}, "notes": ["The moments are spins alone, and a site's is that within a sphere whose radius is about 0.4 of its atom's shortest bond.", "A label such as Pd2 counts that element's sites, in the structure's order.", "Plain r²SCAN's moments in the antiferromagnetic metals that we tested were about right where the measured ones are large, but 1 to 2 μB too high where those are about 2 μB or less. Plain r²SCAN also gives moments, small or large, to many metals that have no magnetic order."], "caution": "Some of these results are doubtful; see the notes after them.", "values": {"magnetic_order": "antiferromagnetic", "kind_of_order_is_decided_in_this_method": true, "net_moment_μB_per_formula_unit": 0.0, "site_moments_μB": {"Mn": [4.23, -4.23], "Pd2": [0.05, -0.05]}, "list_of_orders": [{"order": "the ground state's order (spins opposed in half of the Mn–Mn pairs at 3.21 Å, all at 4.55 Å and half at 6.44 Å)", "energy_meV_per_magnetic_atom": -24}, {"order": "spins opposed in half of the Mn–Mn pairs at 3.21 Å, 2/3 at 4.55 Å and all at 6.44 Å", "energy_meV_per_magnetic_atom": -16.2}, {"order": "parallel spins", "energy_meV_per_magnetic_atom": 0}, {"order": "spins opposed in half of the Mn–Mn pairs at 3.21 Å, 2/3 at 4.55 Å and half at 6.44 Å", "energy_meV_per_magnetic_atom": 3.6}, {"order": "spins opposed in all of the Mn–Mn pairs at 3.21 Å, 1/3 at 4.55 Å and half at 6.44 Å", "energy_meV_per_magnetic_atom": 24}]}, "structure": {"cell": {"a": 4.581, "b": 13.76, "c": 6.34}, "sites": [["Mn", "4i", 0, 0.1684, 0], ["Pd", "4k", 0, 0, 0.2469], ["Pd", "8n", 0, 0.3309, 0.2412], ["In", "2b", 0.5, 0, 0], ["In", "2c", 0.5, 0, 0.5], ["In", "4j", 0, 0.167, 0.5]], "relaxed_in": "r²SCAN", "starting_structure": "a calculated one from the Alexandria database"}, "ground_state": {"method": "r²SCAN", "program": "dft", "energy_above_hull_meV_per_atom": 14}, "notes_on_the_results": {"notes": ["By their coarse meshes of k-points, the list's energies can be several meV off.", "Spins are opposed in half of the Mn–Mn pairs at 3.21 Å and in all at 4.58 Å. The spins form (111) layers 1.2 to 2.4 Å apart, two up and two down.", "This is the lowest state found from 12 collinear starts. The list's distances and energies, per Mn, are from rougher runs with fewer k-points, on the structure relaxed from parallel spins. With the two compared states relaxed and with the full k-points, this state lies 18.8 meV per Mn below parallel spins. The list leaves out further states, from +6.9 up.", "In its magnetic order, a distortion strains the crystal by up to 1.6% and shifts atoms by up to 0.06 Å, which is averaged out in the structure that is given."]}}